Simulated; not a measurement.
{"formula": "MgAg14Ge", "space_group": "Amm2", "property": "plasma frequency and Fermi velocity", "method": {"name": "r²SCAN", "program": "The DFT code and BoltzTraP2 26.3.1", "known_error": "In our tests on 28 metals, its plasma frequencies missed the measured ones by 13% in the median and were mostly too high, most of all in the magnets Fe and FeSn, at 1.7 and 2.6 times the measured."}, "notes": ["BoltzTraP2 interpolated the bands from 2349 irreducible k-points. The sums over the Fermi surface are at 300 K, without spin–orbit coupling. The plasma frequency is Drude's, unscreened. All electrons are taken to have one mean free path λ, which isn't calculated. Correlations that make electrons heavier are left out."], "values": {"plasma_frequency_eV": 5.7, "rms_fermi_velocity_1e5_m_per_s": 8.59, "resistivity_times_mean_free_path_1e-16_ohm_m2": 14.3, "lowest_plasma_frequency_eV": 5.5, "highest_plasma_frequency_eV": 5.85, "resistivity_times_mean_free_path_along_best_axis_1e-16_ohm_m2": 13.6, "resistivity_times_mean_free_path_along_worst_axis_1e-16_ohm_m2": 15.1}, "structure": {"cell": {"a": 9.479, "b": 5.813, "c": 10.084}, "sites": [["Mg", "2a", 0, 0, 0], ["Ag", "2b", 0.5, 0, 0.1672], ["Ag", "2b", 0.5, 0, 0.6661], ["Ag", "4c", 0.2495, 0, 0.3335], ["Ag", "4c", 0.2517, 0, 0.8333], ["Ag", "4d", 0, 0.2494, 0.7513], ["Ag", "4e", 0.5, 0.2495, 0.4169], ["Ag", "8f", 0.2498, 0.2487, 0.0832], ["Ge", "2a", 0, 0, 0.5042]], "relaxed_in": "r²SCAN", "starting_structure": "a calculated one from the Alexandria database"}, "ground_state": {"method": "r²SCAN", "program": "dft", "energy_above_hull_meV_per_atom": 35, "magnetic_order": "none"}, "notes_on_the_results": {"notes": ["The plasma frequency is 5.85 eV along b, 5.74 along a and 5.50 along c, with a root mean square of 5.70. On their own k-mesh, these sums have 0.29 states per eV and atom at the Fermi level.", "The resistivity times λ is 13.6 × 10⁻¹⁶ Ω m² along b, 14.4 along a and 15.1 along c, with a harmonic mean of 14.3."]}, "run_times": {"this_property": ["r²SCAN single point with band energies, 14 runs (16 atoms, 180 k-points): from 23 s (bands at 60 k-points) to 3.1 min (bands at 470 k-points) on 16 vCPUs (Intel Xeon), summing to 29 min.", "BoltzTraP2, band interpolation and Boltzmann transport, 5 runs (16 atoms, 6 bands): from 7 s (60 irreducible k-points) to 41 s (2,349 irreducible k-points) on 4 vCPUs (AMD EPYC), summing to 87 s.", "Together these used 7.8 vCPU-hours."]}}